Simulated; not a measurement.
{"formula": "Ba3InB9O18", "space_group": "P6_3/m", "property": "spin–orbit splittings at the band edges", "method": {"name": "r²SCAN with spin–orbit coupling", "program": "dft", "known_error": "In our tests on 11 semiconductors with no atom heavier than tellurium, r²SCAN's split-off energies were typically 5% under the measured ones (in Carrier and Wei, arXiv:cond-mat/0403409), while its gaps are usually too narrow, and its spin splittings have had only one test against measurement (Sakano et al., arXiv:1205.3005)."}, "notes": ["The bands, and so the gap, were made self-consistent with spin–orbit coupling, with no atom moved.", "The crystal has an inversion, which with time reversal keeps every level twofold, so no band's spins are split.", "Coordinates of k are in the reciprocal axes of the conventional cell.", "The remaining notes are on the crystal's structure and ground state.", "The gap in r²SCAN is typically 20 to 30% too narrow, by our tests."], "values": {"r²SCAN_gap_without_the_coupling_eV": 5.66, "r²SCAN_gap_with_the_coupling_eV": 5.65, "valence_top_at": "near k = (0.33, 0.33, 0.33)", "conduction_bottom_at": "Γ", "valence_spin_splitting_meV": 0, "valence_spin_splitting_coefficient_α_eV_Å": 0, "conduction_spin_splitting_meV": 0, "conduction_spin_splitting_coefficient_α_eV_Å": 0}, "structure": {"cell": {"a": 7.169, "c": 16.518}, "sites": [["Ba", "2a", 0, 0, 0.25], ["Ba", "4f", "1/3", "2/3", 0.1276], ["In", "2b", 0, 0, 0], ["B", "6h", 0.4945, 0.1153, 0.25], ["B", "12i", 0.1672, 0.446, 0.5788], ["O", "6h", 0.0839, 0.4155, 0.25], ["O", "6h", 0.4567, 0.2899, 0.25], ["O", "12i", 0.0067, 0.2438, 0.5796], ["O", "12i", 0.1208, 0.6147, 0.5783]], "relaxed_in": "r²SCAN", "starting_structure": "a calculated one from the Materials Project"}, "ground_state": {"method": "r²SCAN", "program": "dft", "energy_above_hull_meV_per_atom": 4, "magnetic_order": "none"}, "notes_on_the_results": {"notes": ["Without the coupling, neither edge is a threefold level that lies clear of the other bands, so no split-off energy is given."]}, "run_times": {"this_property": ["r²SCAN+SOC single point with band energies (62 atoms, 32 k-points, with a search for the band edges over many further k-points): 70 s on 16 vCPUs (AMD EPYC)."]}}